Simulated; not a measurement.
{"formula": "MoO2Cl2·H2O", "space_group": "Pmn2_1", "property": "piezoelectric response", "method": {"name": "r²SCAN+rVV10, from the Berry phases and stresses of strained cells, the Born charges and the vibrations at Γ, at 0 K, with the response to a field in r²SCAN", "program": "dft", "known_error": "In our tests of r²SCAN on three crystals like wurtzite, d₃₃ was 2 to 20% from the measured one, and a soft crystal's coefficients, or those whose electrons' and atoms' parts largely cancel, can be much further off."}, "notes": ["The H nuclei's zero-point motion is left out, and can change the response greatly where a hydrogen bond is short or a group of atoms turns easily.", "The coefficients are the independent ones of one domain, in Voigt's notation, with x along a and y in the plane of a and b. e is for a held strain, and d for a free crystal. Both change sign in the inverted crystal.", "The remaining notes are on the crystal's structure and ground state.", "The gap in r²SCAN+rVV10 is typically 20 to 30% too narrow, by our tests."], "values": {"largest_longitudinal_e_C_per_m2": 0.46, "largest_longitudinal_d_pC_per_N": 15.6, "largest_shear_d_pC_per_N": 21.4, "size_of_hydrostatic_d_pC_per_N": 8.1, "largest_longitudinal_g_mV_m_per_N": 360, "largest_thickness_coupling_k2_percent": 14.3, "largest_shear_thickness_coupling_k2_percent": 10.2, "largest_clamped_film_e31f_C_per_m2": 0.39, "largest_harvesting_figure_GPa": 3.7, "e_C_per_m2": {"e15": 0.3, "e24": 0.16, "e31": 0.03, "e32": -0.19, "e33": 0.47}, "d_pC_per_N": {"d15": 21.4, "d24": 15.9, "d31": -3.0, "d32": -4.5, "d33": 15.6}, "elastic_constants_GPa": {"C11": 31.4, "C12": 16.5, "C13": 12.5, "C22": 85.3, "C23": 15.9, "C33": 36.7, "C44": 9.9, "C55": 13.9, "C66": 16.3}}, "structure": {"cell": {"a": 9.088, "b": 3.864, "c": 6.831}, "sites": [["Mo", "2a", 0, 0.1929, 0], ["O", "2a", 0, 0.2403, 0.2435], ["O", "2a", 0, 0.2476, 0.6676], ["O", "2a", 0, 0.7458, 0.9695], ["H", "4b", 0.0858, 0.3271, 0.5963], ["Cl", "4b", 0.2504, 0.2696, 0.9376]], "relaxed_in": "r²SCAN+rVV10", "starting_structure": "a calculated one from the Materials Project"}, "ground_state": {"method": "r²SCAN+rVV10", "program": "dft", "energy_above_hull_meV_per_atom": 0, "magnetic_order": "none"}, "notes_on_the_results": {"notes": ["The longitudinal e is largest in size along c, at +0.46 C/m². Of that, −0.04 comes from the electrons with the atoms held, and +0.50 from the atoms' shifts, to which the vibration at 1003 cm⁻¹ (87% O and 13% Mo, by kinetic energy) gives +0.49.", "A plate's most nearly longitudinal thickness vibration has a coupling k² of up to 14.3%, with the plate's normal along c. Along it, the static permittivity with the cell held is 4.0, and the stiffness against stretching is 37 GPa. A shear thickness vibration's k² is up to 10.2%, with the normal along a. Its motion is along (x, y, z) = (0.00, 0.00, 1.00), with an e of 0.30 C/m² in size and a stiffness at zero field of 13.9 GPa. The static permittivity along that normal is 6.3.", "In a film that its substrate holds in the plane, the transverse coefficient e₃₁,f, which is the charge on its faces for a stretch in the plane, is up to 0.39 C/m² in size, with the film's normal along c. With that normal, e₃₁,f is −0.39 C/m² for a stretch along (x, y, z) = (0.00, 1.00, 0.00), against −0.13 for one across that. Of the −0.39, +0.09 comes from the electrons with the atoms held, and −0.48 from the atoms' shifts. The harvesting figure e₃₁,f²/ε is up to 3.7 GPa, with the normal along c, where the film's relative permittivity is 4.7.", "In size, the largest longitudinal d is 15.6 pC/N, along c. The largest voltage coefficient g of a plate with electrodes on its faces, which is d over the free crystal's permittivity, both along its normal, is 360 mV m/N, along c. The largest shear coefficient of any cut is 21.4 pC/N in size, with the field along a, and the shear in a plane that contains the field. The hydrostatic coefficient, which is the polarisation that an equal pressure on all sides gives, is 8.1 pC/N in size. For a field along the polar axis, in whichever sense gives the larger result, the least of the three principal strain coefficients is −4.5 pC/N."]}, "run_times": {"this_property": ["r²SCAN+rVV10 finite-difference Γ-point phonons with their ground state (16 atoms, 60 k-points): 88 s on 16 vCPUs (AMD EPYC).", "r²SCAN DFPT permittivity and Born charges with their ground state (16 atoms, 60 k-points, further k-points of its own for the field's response): 16 s on 16 vCPUs (AMD EPYC).", "r²SCAN+rVV10 single point with Berry-phase polarisation, 7 runs (16 atoms, 84 k-points): 13 to 18 s each on 4 vCPUs (AMD EPYC), summing to 1.8 min.", "Together these used 35 vCPU-minutes."]}}